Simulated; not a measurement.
{"formula": "Hf2CoCu", "space_group": "Fm-3m", "property": "magnetic ground state among collinear orders", "method": {"name": "r²SCAN", "program": "dft", "known_error": "On metals of V to Ni other than oxides and halides in our tests, it told rightly whether a magnet has a net moment or is an antiferromagnet in 82 of 96, made strong magnets' net moments 14% too large on average, and gave moments to 13 of 22 that have no magnetic order. Its competing phases and elements may have used any of our builds. Put on one zero, their energies agreed within 0.13 meV per atom in nine of ten, but about one magnetic run in fifty ended in another state."}, "notes": ["The moments are spins alone, and a site's is that within a sphere whose radius is about 0.4 of its atom's shortest bond.", "The values with spin–orbit coupling rest on a further run, with no atom moved and the spins started along c. All the others leave it out.", "The polarisation is averaged over about 0.1 eV.", "Moments that are too large can reverse the polarisation's sign, as they do in iron.", "r²SCAN puts the magnetic metals Cr, Fe and Co too low in energy beside many of their compounds, so one that has been made can seem unstable, most of all where that element is among its competing phases.", "In our tests r²SCAN made most magnetic metals' net moments too large, a few by over half. A weak moment can be several times too large, and even a large one may not be real."], "caution": "Some of these results are doubtful; see the notes after them.", "structure": {"cell": {"a": 6.395}, "sites": [["Hf", "8c", 0.25, 0.25, 0.25], ["Co", "4a", 0, 0, 0], ["Cu", "4b", 0.5, 0.5, 0.5]], "relaxed_in": "r²SCAN", "starting_structure": "a calculated one from the Alexandria database"}, "values": {"magnetic_order": "ferromagnetic", "kind_of_order_is_decided_in_this_method": true, "net_moment_μB_per_formula_unit": 0.46, "magnetisation_T": 0.081, "site_moments_μB": {"Hf": -0.23, "Co": 1.5, "Cu": -0.07}, "spin_polarisation_at_fermi_level_percent": 14, "with_spin_orbit": {"sizes_of_spin_moments_μB": {"Hf": 0.23, "Co": 1.49}, "net_spin_moment_μB_per_formula_unit": 0.46}, "without_it_on_the_same_k_points": {"sizes_of_spin_moments_μB": {"Hf": 0.23, "Co": 1.5}, "net_spin_moment_μB_per_formula_unit": 0.44}, "list_of_orders": [{"order": "parallel spins", "energy_meV_per_magnetic_atom": 0}, {"order": "spins opposed in 1/4 of the Co–Co pairs at 4.52 Å and half at 6.40 Å", "energy_meV_per_magnetic_atom": 35}, {"order": "spins opposed in half of the Co–Co pairs at 4.52 Å and all at 6.40 Å", "energy_meV_per_magnetic_atom": 59}, {"order": "spins opposed in 2/3 of the Co–Co pairs at 4.52 Å and none at 6.40 Å", "energy_meV_per_magnetic_atom": 87}]}, "ground_state": {"method": "r²SCAN", "program": "dft", "energy_above_hull_meV_per_atom": 56}, "notes_on_the_results": {"notes": ["By their coarse meshes of k-points, the list's energies can be several meV off.", "This is the lowest state found from six collinear starts. The list's distances and energies, per Co, are from rougher runs with fewer k-points, on the structure relaxed from parallel spins. With the two compared states relaxed and with the full k-points, the best other state of short period (spins opposed in half of the pairs at 4.52 Å and all at 6.40 Å) lies 61 meV per Co higher. An order that turns over less often, as with two layers up and two down, or unevenly, as with one spin in four, lies closer to parallel spins, at +35 meV per Co in the rougher runs, but isn't counted as the best other state. The list leaves out further states, from +90 up."]}}